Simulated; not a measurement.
{"formula": "BaRuRhP2", "space_group": "I-4m2", "property": "orbital make-up of the electronic states", "method": {"name": "r²SCAN, with Löwdin's projections of the states", "program": "our DFT code", "known_error": "In our tests on 61 crystals, our DFT code and VASP agreed within 0.05 eV on a centre and 1 point on a share nine times in ten, but another choice of orbitals often changes a share by 10 to 60% of itself, and typically moves a centre by 0.1 eV, or by 0.3 for an early metal's d and 0.7 for a metal's p."}, "notes": ["Our DFT code projects the states on free atoms' orbitals, made orthogonal by Löwdin's method, and our own script averages over energy, so counts and shares are approximate.", "A shell's centre is the mean energy of the middle 80% of its filled states, over all its element's atoms, and its marks are the means around their 10% and 90% points. Its count includes its share of the bonds, so a formally empty shell has one too.", "Energies are from the Fermi level, and states are counted down to −12 eV, or −17 for Ba 5p and P 3p. A shell may have gaps between its marks, so its centre is a mean and needn't be a level. Weight in a distant band can pull a mark far out, and the centre too.", "Densities of states are of both spins, and are converged to about 5%, except beside narrow peaks and in dips. Those at the Fermi level are averaged over about 0.1 eV, so beside a steep edge they take in its tail.", "The rest of the states lies in shells that aren't named, such as most elements' outer s, or in no orbital, as between the atoms. Most metals' empty p shells aren't projected on, so their neighbours' counts and shares take in part of that weight.", "The empty d shell of Ba is projected on for the shares, and not for the counts.", "The d shell of Ba is wide enough to take in part of the neighbours' states, so its weight at the Fermi level can be too high.", "These states are calculated without spin–orbit coupling, which would split Ba 5p."], "structure": {"cell": {"a": 3.978, "c": 12.602}, "sites": [["Ba", "2a", 0, 0, 0], ["Ru", "2c", 0, 0.5, 0.25], ["Rh", "2d", 0, 0.5, 0.75], ["P", "4e", 0, 0, 0.3456]], "relaxed_in": "r²SCAN", "starting_structure": "a calculated one from the Open Quantum Materials Database"}, "values": {"filled_shells": {"Ba 5p": {"electrons_per_atom": 6.0, "centre_eV": -14.32, "lower_mark_eV": -14.8, "upper_mark_eV": -13.5}, "Ru 4d": {"electrons_per_atom": 7.5, "centre_eV": -3.31, "lower_mark_eV": -6.3, "upper_mark_eV": -1.3}, "Rh 4d": {"electrons_per_atom": 8.3, "centre_eV": -3.82, "lower_mark_eV": -6.2, "upper_mark_eV": -1.7}, "P 3p": {"electrons_per_atom": 3.8, "centre_eV": -4.59, "lower_mark_eV": -6.4, "upper_mark_eV": -1.5}}, "states_at_the_fermi_level_per_eV_per_atom": 0.32, "mean_states_per_eV_per_atom_in_ranges_from_the_fermi_level": {"−1.5 to 0 eV": 0.32, "−0.3 to 0 eV": 0.24, "0 to 0.3 eV": 0.44, "0 to 1.5 eV": 0.7}, "shares_at_the_fermi_level_percent": {"P 3p": 25, "Ba 5d": 25, "Ru 4d": 22, "Rh 4d": 14, "the rest": 14}, "states_at_the_fermi_level_per_eV_per_atom_of_its_element": {"Ba 5d": 0.39, "Ru 4d": 0.35, "Rh 4d": 0.22, "P 3p": 0.2}}, "ground_state": {"method": "r²SCAN", "program": "our DFT code", "energy_above_hull_meV_per_atom": 0, "magnetic_order": "none"}, "notes_on_the_results": {"notes": ["Within 1.5 eV of the Fermi level the density of states, per eV and atom and averaged over about 0.1 eV, is highest (0.91) at +1.05 eV. Within 1.5 eV of the Fermi level it is lowest (0.22) at −0.30 eV."]}, "run_times": {"this_property": ["Our DFT code, r²SCAN single point with density of states, 2 runs (5 atoms, 9×9×9 k-mesh, 17×17×17 k-mesh for the density of states): 60 to 63 s each on 4 vCPUs (AMD EPYC).", "Of these, the runs added for the analysis of the shells (methods run: r²SCAN) used 4.0 vCPU-minutes.", "Of these, the runs added for the analysis of the Fermi level (methods run: r²SCAN) used 4.2 vCPU-minutes.", "A calculation may also rest on runs that weren't added for it."]}}